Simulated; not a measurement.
{"formula": "PdAuZn2", "space_group": "P4/mmm", "property": "Bader charges", "method": {"name": "r²SCAN, with Bader's analysis of the density", "program": "our DFT code", "known_error": "In our tests on over 100 crystals, our DFT code's and VASP's mean charges of an element differed by 0.01 e in the median, and by about 0.3 e at most, in perchlorates, where our DFT code's match a calculation with all the electrons."}, "notes": ["A Bader charge is not an oxidation state: in a salt it's usually smaller, and in an alloy it also counts how the atoms share the space.", "Our own script averages the atoms' charges, and gives any maximum of the density on a bond between two like atoms of a non-metal or metalloid to those atoms.", "Electrons between the atoms, as in an electride, count as an atom's unless the density has a maximum there.", "The values leave out spin–orbit coupling."], "values": {"mean_charges_e": {"Pd": -0.41, "Au": -0.67, "Zn": 0.54}, "mean_basin_volumes_Å3": {"Pd": 17.0, "Au": 19.4, "Zn": 11.3}}, "structure": {"cell": {"a": 4.159, "c": 3.413}, "sites": [["Pd", "1a", 0, 0, 0], ["Au", "1c", 0.5, 0.5, 0], ["Zn", "2e", 0, 0.5, 0.5]], "relaxed_in": "r²SCAN", "starting_structure": "a calculated one from the Open Quantum Materials Database"}, "ground_state": {"method": "r²SCAN", "program": "our DFT code", "energy_above_hull_meV_per_atom": 6, "magnetic_order": "none"}, "run_times": {"this_property": ["Our DFT code, r²SCAN single point with Bader charges (4 atoms, 3,388 k-points): 20 s on 4 vCPUs (AMD EPYC)."]}}